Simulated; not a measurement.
{"formula": "Tl3DyAs2O6", "space_group": "P-3m1", "property": "effective masses", "method": {"name": "r²SCAN without spin–orbit coupling or phonons, as the bare bands' conductivity masses, averaged over each edge's carriers at 300 K", "program": "Our DFT code and BoltzTraP2 26.3.1", "known_error": "Without spin–orbit coupling, masses in compounds of Tl, Pb, Bi, Po or At can be far off, and in our tests on two lead chalcogenides were about four times the measured ones or more."}, "notes": ["A carrier's mass is the harmonic mean over directions.", "The distance to the next band is the least at one k-point, among the states within 0.1 eV of the edge.", "Spin–orbit coupling on its heavy atoms can change the masses markedly.", "Real 4f levels, which are left out, can lie within the gap, and then take the place of a band edge.", "The remaining notes are on the crystal's structure and ground state.", "Dy is calculated as trivalent, with its 4f electrons held in the core, so their moment and levels are left out. Its PAW file is pslibrary's, regenerated with an added f projector that was set by agreement with VASP.", "The gap in r²SCAN is usually too narrow, but the 4f levels that are left out, above all Pr's and Tb's, can really lie inside a wide gap, and make the real one narrower still.", "With spin–orbit coupling a gap in r²SCAN is usually too narrow, so it needn't be nearer the real one than the gap without.", "The ground state's values with spin–orbit coupling are our DFT code's without it, plus the changes that VASP finds in r²SCAN, since our DFT code can't add it with our PAW files that hold 4f electrons in the core."], "caution": "The crystal's structure or ground state is in some doubt; see the notes after the results.", "values": {"electron_mass_mₑ": 2.6, "electron_masses_by_direction_mₑ": {"in the ab plane": 2.3, "along c": 3.5}, "electron_density_of_states_mass_mₑ": 5.9, "effective_density_of_conduction_states_at_300_K_per_cm3": 3.6e+20, "conduction_bottom_at": "L", "distance_to_the_next_conduction_band_eV": 0.01, "hole_mass_mₑ": 1.1, "hole_masses_by_direction_mₑ": {"in the ab plane": 1.9, "along c": 0.63}, "hole_density_of_states_mass_mₑ": 3.4, "effective_density_of_valence_states_at_300_K_per_cm3": 1.6e+20, "valence_top_at": "M", "distance_to_the_next_valence_band_eV": 0.04}, "structure": {"cell": {"a": 5.928, "c": 7.262}, "sites": [["Tl", "1a", 0, 0, 0], ["Tl", "2d", "1/3", "2/3", 0.3223], ["Dy", "1b", 0, 0, 0.5], ["As", "2d", "1/3", "2/3", 0.7891], ["O", "6i", 0.1808, 0.8192, 0.6767]], "relaxed_in": "r²SCAN", "starting_structure": "a calculated one from the Alexandria database"}, "ground_state": {"method": "r²SCAN", "program": "our DFT code", "energy_above_hull_meV_per_atom": 16, "magnetic_order_without_4f_moments": "none"}, "notes_on_the_results": {"notes": ["The remaining notes are on the crystal's structure and ground state.", "The ground state's band edges weren't searched for again with spin–orbit coupling, so its gap with that may be too wide."]}, "run_times": {"this_property": ["Our DFT code, r²SCAN single point with band energies (12 atoms, 4×4×4 k-mesh, bands at 38 k-points): 19 s on 4 vCPUs (Intel Xeon).", "Our DFT code, r²SCAN single point with band energies, 5 runs (12 atoms, 4×4×4 k-mesh): from 8 s (bands at 157 k-points) to 17 s (bands at 320 k-points) on 16 vCPUs (Intel Xeon), summing to 54 s.", "BoltzTraP2, band interpolation and Boltzmann transport (12 atoms, 4 bands, 641 irreducible k-points): 22 s on 4 vCPUs (Intel Xeon).", "Together these used 17 vCPU-minutes."]}}